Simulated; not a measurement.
{"formula": "SrCu3S3", "space_group": "R-3", "property": "electric field gradients and quadrupole couplings", "method": {"name": "r²SCAN", "program": "dft", "known_error": "In our tests on 74 crystals, 83 quadrupole couplings of various elements lay typically 10% from the measured ones, and within 25% four times in five, though small ones can be far off."}, "notes": ["The gradients are for atoms at rest. Vzz is the tensor's principal value of largest size. A coupling is the size of eQVzz/h, for the isotope's tabulated quadrupole moment Q (Stone, IAEA, INDC(NDS)-0833, 2021)."], "caution": "Some of these results are doubtful; see the notes after them.", "values": {"sites": {"Sr": {"Vzz_1e21_V_per_m2": -3.45, "asymmetry": 0.0, "isotope": "87Sr", "quadrupole_coupling_size_MHz": 25.4, "highest_NQR_line_MHz": 4.24}, "Cu": {"Vzz_1e21_V_per_m2": 1.29, "asymmetry": 0.3, "Vzz_axis": "towards a neighbouring S", "isotope": "63Cu", "quadrupole_coupling_size_MHz": 6.85, "highest_NQR_line_MHz": 3.48}, "S": {"Vzz_1e21_V_per_m2": -2.17, "asymmetry": 0.39, "isotope": "33S", "quadrupole_coupling_size_MHz": 3.64, "highest_NQR_line_MHz": 1.86}}}, "structure": {"cell": {"a": 6.661, "c": 20.923}, "sites": [["Sr", "6c", 0, 0, 0.1666], ["Cu", "18f", 0.0001, 0.3327, 0.9575], ["S", "18f", 0.0006, 0.3326, 0.4065]], "relaxed_in": "r²SCAN", "starting_structure": "a calculated one from the Alexandria database"}, "ground_state": {"method": "r²SCAN", "program": "dft", "energy_above_hull_meV_per_atom": 39, "magnetic_order": "none"}, "notes_on_the_results": {"notes": ["By Löwdin's projections, Cu's d orbitals hold 9.72 electrons, and dxy + dx²−y² − (dxz + dyz)/2 − dz² is −0.02, with z along the axis of Vzz. These counts move charge from anions to cations, so they compare only between sites with like neighbours, and to about 0.03 electron. A positive imbalance makes Vzz more positive, but uneven p orbitals, which aren't counted, often outweigh it.", "At Sr and S, a coarser mesh of k-points may change the gradient by up to a quarter, or by 0.04 × 10²¹ V/m² where it is small."]}, "run_times": {"this_property": ["r²SCAN single point with electric field gradients, 2 runs (14 atoms): 14 s (432 k-points) and 16 s (700 k-points) on 16 vCPUs (AMD EPYC).", "r²SCAN single point (14 atoms, 432 k-points): 10 s on 16 vCPUs (AMD EPYC).", "Together these used 11 vCPU-minutes."]}}